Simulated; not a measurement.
{"formula": "K4As2O5", "space_group": "Cm", "property": "refractive index and optical absorption", "method": {"name": "r²SCAN by independent particles, moved to HSE06's gap, without excitons, local fields, phonons or spin–orbit coupling", "program": "dft", "known_error": "In our tests on 54 crystals with direct gaps over 1.2 eV, it missed the refractive index measured below the gap by 3% on average, while Abbe numbers were about a quarter too high, and absorption near the edge was often only half the measured."}, "notes": ["The remaining notes are on the crystal's structure and ground state.", "The gap in r²SCAN is typically 20 to 30% too narrow, by our tests."], "caution": "The crystal's structure or ground state is in some doubt; see the notes after the results.", "values": {"refractive_index_at_long_wavelengths": 1.7, "electronic_permittivity": 2.89, "refractive_index_at_589_nm": 1.74, "refractive_index_at_589_nm_by_polarisation": {"at 26° from a": 1.69, "along b": 1.75, "at 35° from c": 1.77}, "birefringence_at_long_wavelengths": 0.068, "birefringence_at_589_nm": 0.082, "abbe_number": 28, "onset_of_direct_absorption_at_1_per_μm_eV": 4.78, "onset_above_band_gap_eV": 0.12, "onset_of_direct_absorption_at_10_per_μm_eV": 4.88, "direct_absorption_at_589_nm_per_μm": 0, "efficiency_of_an_ideal_solar_cell_0.5_μm_thick_by_direct_absorption_percent": 0.0}, "structure": {"cell": {"a": 9.324, "b": 6.254, "c": 7.38, "beta": 99.43}, "sites": [["K", "2a", 0, 0, 0], ["K", "2a", 0.0097, 0, 0.508], ["K", "2a", 0.3332, 0, 0.3473], ["K", "2a", 0.6633, 0, 0.641], ["As", "2a", 0.3703, 0, 0.8386], ["As", "2a", 0.6636, 0, 0.1904], ["O", "2a", 0.5651, 0, 0.9549], ["O", "4b", 0.0885, 0.2827, 0.2866], ["O", "4b", 0.3835, 0.2161, 0.6962]], "relaxed_in": "r²SCAN", "starting_structure": "a calculated one from the Open Quantum Materials Database"}, "ground_state": {"method": "r²SCAN", "program": "dft", "energy_above_hull_meV_per_atom": 26, "magnetic_order": "none"}, "notes_on_the_results": {"notes": ["Every transition is moved up by 0.82 eV, which makes the least direct gap 4.77 eV, as in HSE06. The band gap in HSE06 is 4.66 eV, and without phonons nothing is absorbed between the two.", "The transition across r²SCAN's least direct gap, at Γ, is weak: its Kane energy 2|p|²/m is 0.83 eV, as a mean over polarisations. The first transition at that point whose mean Kane energy is 1 eV or more lies 3.00 eV higher.", "Some polarisation reaches 1 per μm at 4.77 eV, and at 4.87 eV all of them do, a spread of 0.09 eV. The first polarisation lies at 26° from c and the last along b, 90° apart.", "Up to 12 eV, the mean ε₂, smoothed by 0.1 eV, has peaks of 2.6 at 5.0 eV, 2.1 at 6.4 eV, 2.0 at 7.5 eV and 3.7 at 10.2 eV.", "The onsets share the error of HSE06's gap. In our tests on crystals other than halides to which it gave 4 to 6 eV, HSE06 missed 14 measured band gaps by 0.4 eV on average, nearly always too narrow, and 28 edges of absorption by as much, either way.", "The remaining notes are on the crystal's structure and ground state.", "Learned potentials relaxed some other structures of this formula and put them higher, and DFT didn't calculate them, so one may still be lower."]}, "run_times": {"this_property": ["HSE06 single point with band energies (11 atoms, 30 k-points, bands at 6 k-points): 30 s on 16 vCPUs (AMD EPYC).", "r²SCAN single point with independent-particle optics (11 atoms, 84 k-points, 42-point k-mesh for the optics, 90 bands, k·p interpolation between the k-points): 43 s on 4 vCPUs (Intel Xeon).", "r²SCAN single point with independent-particle optics (11 atoms, 84 k-points, 1 k-point for the optics, 23 empty bands): 26 s on 4 vCPUs (Intel Xeon).", "Together these used 13 vCPU-minutes."]}}